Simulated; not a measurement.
{"formula": "Ba2SrWN4", "space_group": "Pmn2_1", "property": "electric field gradients and quadrupole couplings", "method": {"name": "r²SCAN", "program": "dft", "known_error": "In our tests on 74 crystals, 83 quadrupole couplings of various elements lay typically 10% from the measured ones, and within 25% four times in five, though small ones can be far off."}, "notes": ["The gradients are for atoms at rest. Vzz is the tensor's principal value of largest size. A coupling is the size of eQVzz/h, for the isotope's tabulated quadrupole moment Q (Stone, IAEA, INDC(NDS)-0833, 2021). A site's number counts its element's sites in the structure's order.", "Spin–orbit coupling is left out, which can move the gradients at and beside W. In our tests it moved some heavy elements' by next to nothing, and Bi's in Bi₂Se₃ by over half.", "We haven't compared a gradient at W with measurement, so the known error doesn't cover it.", "The remaining notes are on the crystal's structure and ground state.", "The gap in r²SCAN is typically 20 to 30% too narrow, by our tests."], "caution": "Some of these results are doubtful; see the notes after them.", "structure": {"cell": {"a": 7.899, "b": 7.256, "c": 5.98}, "sites": [["Ba", "4b", 0.2419, 0.1763, 0], ["Sr", "2a", 0, 0.3653, 0.495], ["W", "2a", 0, 0.6736, 0.9717], ["N", "2a", 0, 0.4277, 0.074], ["N", "2a", 0, 0.6678, 0.6606], ["N", "4b", 0.2015, 0.7997, 0.0483]], "relaxed_in": "r²SCAN", "starting_structure": "a calculated one from the Alexandria database"}, "values": {"sites": {"Ba": {"Vzz_1e21_V_per_m2": -10.4, "asymmetry": 0.47, "isotope": "137Ba", "quadrupole_coupling_size_MHz": 59.4, "highest_NQR_line_MHz": 30.7}, "Sr": {"Vzz_1e21_V_per_m2": 3.8, "asymmetry": 0.38, "isotope": "87Sr", "quadrupole_coupling_size_MHz": 28.0, "highest_NQR_line_MHz": 4.62}, "W": {"Vzz_1e21_V_per_m2": 16.3, "asymmetry": 0.34}, "N1": {"Vzz_1e21_V_per_m2": 1.75, "asymmetry": 0.51, "Vzz_axis": "at 88° to its shortest bond (to W)", "isotope": "14N", "quadrupole_coupling_size_MHz": 0.863, "highest_NQR_line_MHz": 0.756}, "N2": {"Vzz_1e21_V_per_m2": 0.6, "asymmetry": 0.3, "Vzz_axis": "at 67° to its shortest bond (to W)", "isotope": "14N", "quadrupole_coupling_size_MHz": 0.298, "highest_NQR_line_MHz": 0.246}, "N3": {"Vzz_1e21_V_per_m2": 1.68, "asymmetry": 0.88, "Vzz_axis": "at 72° to its shortest bond (to W)", "isotope": "14N", "quadrupole_coupling_size_MHz": 0.829, "highest_NQR_line_MHz": 0.805}}}, "ground_state": {"method": "r²SCAN", "program": "dft", "energy_above_hull_meV_per_atom": 112, "magnetic_order": "none"}, "notes_on_the_results": {"notes": ["By Löwdin's projections, N1's p orbital along the axis of Vzz holds 1.38 electrons, and the two across it 1.41 each on average; N2's p orbital along the axis of Vzz holds 1.38 electrons, and the two across it 1.38 each on average; N3's p orbital along the axis of Vzz holds 1.38 electrons, and the two across it 1.42 each on average. These counts move charge from anions to cations, so they compare only between sites with like neighbours, and to about 0.03 electron. In our tests an imbalance of under 0.2 electron followed the gradient poorly.", "Where the asymmetry is near 1, Vzz's sign and axis say little."]}, "run_times": {"this_property": ["r²SCAN single point with electric field gradients (16 atoms, 120 k-points): 21 s on 4 vCPUs (AMD EPYC).", "r²SCAN single point (16 atoms, 120 k-points): 31 s on 4 vCPUs (AMD EPYC).", "Together these used 3.5 vCPU-minutes."]}}